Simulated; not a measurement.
{"formula": "Cs2PdSe8", "space_group": "I4_1/acd", "property": "the gap and the moments in HISS, a hybrid with two range separations", "method": {"name": "a middle-range hybrid, starting from the crystal as relaxed in r²SCAN+rVV10", "program": "dft", "run_in": "HISS", "in_general": "HISS has exact exchange only at middle range (Lucero et al., 2012). Spin–orbit coupling and zero-point motion are left out. Allowing for those, in our tests it usually beat HSE06 in main-group semiconductors above 1.5 eV (tetrahedral ones mostly within 0.3), copper and silver halides, and wide-gap ionic crystals, though there it stays too narrow. Narrower gaps were too wide, and transition-metal oxides' by up to 3 eV. The DFT code gives the levels and the moments, and our own scripts find the band edges among them.", "caveats": ["The authors of HISS fitted its three parameters partly to the band gaps of a small set of solids, and this crystal may have been among them."]}, "notes": ["The DFT code calculated the crystal as relaxed in r²SCAN+rVV10, with no atom moved, in HISS, which has exact exchange only at middle range, on PBE: at most 36%, where two electrons are 0.8 Å apart, and none where they meet or are far apart."], "values": {"band_gap_by_HISS_in_eV": 2.41, "excess_of_the_least_direct_gap_over_the_band_gap_by_HISS_in_eV": 0}, "structure": {"origin_choice": 2, "cell": {"a": 15.015, "c": 12.819}, "sites": [["Cs", "16f", 0.1164, 0.3664, 0.125], ["Pd", "8a", 0, 0.25, 0.375], ["Se", "32g", 0.0295, 0.0902, 0.8856], ["Se", "32g", 0.0953, 0.0031, 0.343]], "relaxed_in": "r²SCAN+rVV10", "starting_structure": "a calculated one from the Materials Project"}, "notes_on_the_results": {"notes": ["Band gap (HISS): 2.41 eV, direct, at a point near k = (1, 0, 0.07). r²SCAN+rVV10's own gap is 1.37 eV, and direct. Here k is in the reciprocal axes of the conventional cell."]}, "run_times": {"this_calculation": ["HISS single point with band energies (44 atoms, 4 k-points, bands at 1 k-point): 15 min on 32 vCPUs (Intel Xeon)."]}}